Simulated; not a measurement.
{"formula": "Cs2LiCoO4", "space_group": "Fddd", "property": "band gap", "method": {"name": "HSE06, without phonons or spin–orbit coupling", "program": "dft", "known_error": "In our tests on 44 magnetic insulators of 3d metals, HSE06 missed the measured gap, mostly an edge of absorption, by 0.7 eV on average, and was usually too wide."}, "notes": ["Whether the gap is direct is judged in the zone of the magnetic cell, which is twice as large as the crystal's primitive cell and folds its bands.", "The remaining notes are on the crystal's structure and ground state.", "r²SCAN+U can choose the wrong magnetic order, or give one to a crystal that really has none."], "values": {"band_gap_eV": 2.42, "gap_type": "direct", "least_direct_gap_eV": 2.42, "sizes_of_the_largest_moments_within_atomic_spheres_μB": {"Co": 2.39, "O": 0.3}}, "structure": {"origin_choice": 2, "cell": {"a": 4.943, "b": 12.349, "c": 20.612}, "sites": [["Cs", "16g", 0.125, 0.125, 0.2989], ["Li", "8a", 0.125, 0.125, 0.125], ["Co", "8b", 0.125, 0.125, 0.625], ["O", "32h", 0.0999, 0.2888, 0.8364]], "relaxed_in": "r²SCAN+U (U = 2.3 eV on Co)", "starting_structure": "a calculated one from the Alexandria database"}, "ground_state": {"method": "r²SCAN+U", "program": "dft", "energy_above_hull_meV_per_atom": 85, "band_gap_eV": 1.19, "magnetic_order": "antiferromagnetic"}, "run_times": {"this_property": ["HSE06 single point with band energies (32 atoms, 18 k-points, bands at 6 k-points, spin-polarised): 85 s on 32 vCPUs (Intel Xeon)."]}}